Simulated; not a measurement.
{"formula": "TiTaVO6", "space_group": "P4_2nm", "property": "relaxed structure and formation energy", "method": {"name": "r²SCAN+U (U = 1.4 eV on Ti and 1 eV on V)", "program": "dft", "known_error": "On oxides and halides with a U in our tests, it missed measured formation enthalpies by 0.03 eV per atom and volumes by 1% on average. Its competing phases and elements may have used one too. Put on one zero, their energies agreed within 0.13 meV per atom in nine of ten, but about one magnetic run in fifty ended in another state."}, "notes": ["A learned potential took the relaxation's first steps, and DFT finished it. No distortion of lower symmetry was looked for, except any that an order of spins or orbitals brings, so the crystal may be unstable against one.", "The values with spin–orbit coupling rest on a further run, with no atom moved and the spins started along c. All the others leave it out.", "The hull is built from a list of measured and predicted phases of these elements, in the same method. Most of those were relaxed by a learned potential and then loosely by DFT, which in a few left the potential's cell as it was.", "The energies of the metals with a U, and of O₂, F₂ and Cl₂, each have a shift that is fitted to measured formation enthalpies.", "A label such as O1 counts that element's sites, in the structure's order.", "The formation energy is relative to Ti's fitted energy, bcc Ta, V's fitted energy and O₂'s fitted energy.", "Our list of phases has no other structure of this formula, so none was compared.", "Its gap is called direct or indirect in the zone of the magnetic cell, which is twice as large as the crystal's primitive cell and folds its bands.", "In our tests on oxides, the gap in r²SCAN with a U missed measured ones by 0.5 eV on average, and was about as often too wide as too narrow.", "r²SCAN+U can choose the wrong magnetic order, or give one to a crystal that really has none."], "caution": "Some of these results are doubtful; see the notes after them.", "structure": {"cell": {"a": 4.651, "c": 9.048}, "sites": [["Ti", "2a", 0, 0, 0], ["Ta", "2a", 0, 0, 0.3377], ["V", "2a", 0, 0, 0.6693], ["O", "4c", 0.1946, 0.1946, 0.1686], ["O", "4c", 0.1976, 0.1976, 0.84], ["O", "4c", 0.2012, 0.2012, 0.4989]], "relaxed_in": "r²SCAN+U (U = 1.4 eV on Ti and 1 eV on V)", "before_relaxation": {"source": "a calculated one from the Alexandria database", "space_group": "P4_2nm", "cell": {"a": 4.712, "c": 9.118}, "sites": [["Ti", "2a", 0, 0, 0], ["Ta", "2a", 0, 0, 0.338], ["V", "2a", 0, 0, 0.6699], ["O", "4c", 0.1932, 0.1932, 0.169], ["O", "4c", 0.1982, 0.1982, 0.8421], ["O", "4c", 0.2017, 0.2017, 0.4984]]}}, "values": {"formation_energy_eV_per_atom": -3.069, "energy_above_hull_meV_per_atom": 4, "band_gap_eV": 1.34, "gap_is_direct": true, "least_direct_gap_eV": 1.34, "density_g_per_cm3": 6.38, "volume_Å3_per_atom": 10.87, "magnetic_order": "antiferromagnetic", "kind_of_order_is_decided_in_this_method": true, "net_moment_μB_per_formula_unit": 0.0, "formation_energy_with_spin_orbit_eV_per_atom": -3.068, "band_gap_with_spin_orbit_eV": 1.34, "dimensions_of_bonding": 3, "is_polar": true, "nearest_neighbours_Å": {"Ti–O": 1.95, "Ta–O": 1.97, "V–O": 2.01}, "neighbours": {"Ti": "6 O (2 at 1.95, 2 at 1.97 and 2 at 1.99 Å) [TiO₆ octahedron, angles 80 to 98°]", "Ta": "6 O (2 at 1.97 and 4 at 1.99 Å) [TaO₆ octahedron, angles 80 to 98°]", "V": "6 O (2 at 2.01, 2 at 2.02 and 2 at 2.03 Å) [VO₆ octahedron, angles 80 to 99°]", "O1": "1 Ti at 1.99 Å, 1 Ta at 1.99 Å and 1 V at 2.01 Å", "O2": "1 Ti at 1.95 Å, 1 Ta at 1.99 Å and 1 V at 2.02 Å", "O3": "1 Ti at 1.97 Å, 1 Ta at 1.97 Å and 1 V at 2.03 Å"}, "shortest_distances_of_other_pairs_Å": {"Ti–V": 2.99, "Ta–V": 3.0, "Ti–Ta": 3.06}, "lowest_mixture_of_other_formulas": [{"formula": "TaVO4", "space_group": "I4_1md", "share_of_atoms": 0.667, "formation_energy_eV_per_atom": -2.959, "structure_is_from": "the Materials Project"}, {"formula": "TiO2", "space_group": "I4_1/amd", "share_of_atoms": 0.333, "formation_energy_eV_per_atom": -3.301, "structure_is_from": "the Materials Project"}], "energy_above_that_mixture_meV_per_atom": 4}, "notes_on_the_results": {"notes": ["Through its 6 O, Ti shares edges with 1 Ta and 1 V, and corners with 4 Ta and 4 V. Through its 6 O, Ta shares edges with 1 Ti and 1 V, and corners with 4 Ti and 4 V. Through its 6 O, V shares edges with 1 Ti and 1 Ta, and corners with 4 Ti and 4 Ta.", "The TiO₂ in the mixture lies 8 meV per atom below its usual form, which is in space group P4_2/mnm (COD 9001681).", "Occupations of the d shells' natural orbitals, out of 1 for each spin, with U = 1.4 eV on Ti and 1 eV on V: Ti, 0.30, 0.29, 0.17, 0.16, 0.14 in both spins; V, majority 0.98, 0.96, 0.24 × 2, 0.13 and minority 0.21 × 2, 0.09, 0.08, 0.06.", "The electrons with a U may settle in several states, and this is the lowest that a search found in this cell."]}, "run_times": {"relaxation_and_ground_state": ["The learned potential PET-OMat, first guess at the structure, which DFT may not use (18 atoms): 10 s on 4 vCPUs (AMD EPYC).", "r²SCAN+U single point, 11 runs: from 12 s (18 atoms, 75 k-points, light settings) to 43 s (36 atoms, 32 k-points, spin-polarised, light settings) on 4 vCPUs (AMD EPYC), summing to 4.6 min.", "r²SCAN+U single point, 5 runs (spin-polarised): from 15 s (18 atoms, 192 k-points) to 78 s (36 atoms, 96 k-points) on 16 vCPUs (AMD EPYC), summing to 2.5 min.", "r²SCAN+U search for the lowest filling of the orbitals, 2 runs (spin-polarised, light settings): 15 s (36 atoms, 8 k-points) and 64 s (18 atoms, 18 k-points) on 4 vCPUs (AMD EPYC).", "r²SCAN+U relaxation (18 atoms, 75 k-points, spin-polarised, 7 steps): 14 s on 16 vCPUs (AMD EPYC).", "r²SCAN+U single point with band energies, 3 runs (36 atoms, spin-polarised): from 21 s (24 k-points, bands at 11 k-points) to 1.9 min (96 k-points, bands at 70 k-points) on 16 vCPUs (AMD EPYC), summing to 3.3 min.", "r²SCAN+U+SOC single point with band energies (36 atoms, 24 k-points, bands at 11 k-points): 4.3 min on 16 vCPUs (AMD EPYC).", "Together these used 3.2 vCPU-hours."]}}